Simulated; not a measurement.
{"formula": "MgRuCl6", "space_group": "P-31m", "property": "magnetic ground state among collinear orders", "method": {"name": "r²SCAN+rVV10", "program": "dft", "known_error": "On insulators without a U in our tests, it told rightly whether a magnet has a net moment or is an antiferromagnet in 124 of 135, missed measured ordered moments by 0.4 μB on average, and gave an order to 9 of 22 that really have none. Its competing phases and elements may have used any of our builds. Put on one zero, their energies agreed within 0.13 meV per atom in nine of ten, but about one magnetic run in fifty ended in another state."}, "notes": ["The moments are spins alone, and a site's is that within a sphere whose radius is about 0.4 of its atom's shortest bond. That holds only a third to three quarters of a 4d or 5d ion's spin.", "Without a U, the gap in r²SCAN+rVV10 of a compound with moments on an open d shell can be several times too narrow."], "caution": "Some of these results are doubtful; see the notes after them.", "structure": {"cell": {"a": 6.088, "c": 6.05}, "sites": [["Mg", "1a", 0, 0, 0], ["Ru", "1b", 0, 0, 0.5], ["Cl", "6k", 0.3083, 0, 0.2691]], "relaxed_in": "r²SCAN+rVV10", "starting_structure": "a calculated one from the Alexandria database"}, "values": {"magnetic_order": "antiferromagnetic", "kind_of_order_is_decided_in_this_method": true, "net_moment_μB_per_formula_unit": 0.0, "site_moments_μB": {"Ru": [1.32, -1.32], "Cl": [0.05, -0.05]}, "list_of_orders": [{"order": "the ground state's order (spins opposed in all of the Ru–Ru pairs at 6.05 Å and none at 6.09 Å)", "energy_meV_per_magnetic_atom": -1.8}, {"order": "spins opposed in all of the Ru–Ru pairs at 6.05 Å and 2/3 at 6.09 Å", "energy_meV_per_magnetic_atom": -1.7}, {"order": "spins opposed in none of the Ru–Ru pairs at 6.05 Å and 2/3 at 6.09 Å", "energy_meV_per_magnetic_atom": -0.1}, {"order": "parallel spins", "energy_meV_per_magnetic_atom": 0}]}, "ground_state": {"method": "r²SCAN+rVV10", "program": "dft", "energy_above_hull_meV_per_atom": 48}, "notes_on_the_results": {"notes": ["By their coarse meshes of k-points, the list's energies can be several meV off.", "The crystal's relaxation began in space group C2/m with 8 atoms in the primitive cell, and ended within 0.03 Å of the higher symmetry of space group P-31m.", "Spins are opposed in all of the Ru–Ru pairs at 6.05 Å and in none at 6.09 Å. The spins form alternating (001) layers, 6.1 Å apart. With its spins parallel, the net moment is 2.00 μB per formula unit, which counts the spin outside the spheres too.", "This is the lowest state found from nine collinear starts. The list's distances and energies, per Ru, are from rougher runs with fewer k-points, on the structure relaxed from parallel spins. With the two compared states relaxed and with the full k-points, this state lies 1.8 meV per Ru below parallel spins. The list leaves out the state without moments, which lies at +675.", "The ground state leaves out spin–orbit coupling, which is strong on Ru, and can change or remove the moments, and with them the order and any gap."]}}